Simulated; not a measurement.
{"material": "amorphous SiO₂/largely crystalline HfO₂ with an oxide layer of 50% Ce and 50% Te", "family": "dipole layers between amorphous silica and largely crystalline hafnia", "design": {"dopant": "Ce", "codopant": "Te", "share": 50}, "added_cations_1e14_per_cm2": {"Ce": 3.63, "Te": 3.63}, "method": "Learned potentials made this structure. NEP89 quenched the two films, and PET-MAD relaxed them, and then, with every mass set to 25 u, melted the middle of the stack at 5000 K, held it at 3200 K for 4.5 ps, cooled it to 1400 K in 9 ps and then to 100 K, and relaxed it. r²SCAN at 500 eV (PAW, Γ point, dipole correction) then relaxed it for up to 12 steps, towards 0.12 eV/Å. Atoms tagged 0 stayed where the potentials put them, and those tagged 2 moved as one body. The undoped stacks' and crystalline oxides' values were calculated beforehand in the DFT code, with the same PAW files. A threshold shift is the vacuum step of a blank, which is the same stack with a layer of HfO₂, less this stack's.", "check_against_measurements": "This method missed its check: for six elements, differences between mean shifts were 0.32 V off, where 0.25 was allowed and predicting no change gives 0.44. That supports a large change's direction, and not its size. The other quantities are unchecked. No measured shift was compared for Ce. No measured shift was compared for Te.", "limits": "There is no silicon channel, gate metal or fixed charge, and the layer was put at the interface by hand. The potentials have no explicit long-range electrostatics. PET-MAD's energies favour large dipoles more than r²SCAN's do, so it probably exaggerates differences between layers. The slab's free faces can set its gap. The melt's height is fixed by an assumed volume for each oxide, which the added thickness mostly repeats.", "note": "This is one small glass. Its step scatters from glass to glass by 0.6 to 1.2 V, depending on the layer, so only the mean of many is a prediction. A state's shares are as the DFT code divides it among the atoms, and another division would give other shares.", "zero_of_the_shifts": "The blank only adds HfO₂ to HfO₂, which should shift nothing, yet its vacuum step lies 0.26 ± 0.05 V from that of the stack with no layer, for an unknown cause. So the zero of these shifts is unsure by about that much, and those from the blank were mostly more negative than the measured ones.", "threshold_shift_of_all_cells_V": {"mean": -0.607, "standard_error": 0.07, "cells": 121, "mean_from_the_stack_with_no_layer": -0.352}, "left_out_of_the_mean_because": "the gap was under 0.2 eV", "r2SCAN": {"vacuum_step_hafnia_less_silica_eV": 1.123, "slab_gap_eV": 0.045, "highest_filled_state_shares": {"O": 0.95, "Si": 0.0, "Hf": 0.04, "Te": 0.0, "Ce": 0.0}, "lowest_empty_state_shares": {"O": 0.03, "Si": 0.0, "Hf": 0.0, "Te": 0.0, "Ce": 0.97}, "threshold_shift_V": -2.783, "largest_force_left_eV_per_angstrom": 0.106, "dopants": {"Ce": {"effective_coordination_number": 4.45, "oxygen_bond_angstrom": 2.177, "share_of_its_oxygens_on_Si": 0.29, "share_of_its_oxygens_on_Hf": 0.29}, "Te": {"effective_coordination_number": 3.04, "oxygen_bond_angstrom": 1.892, "share_of_its_oxygens_on_Si": 0.08, "share_of_its_oxygens_on_Hf": 0.42}}, "Si_O_Si_bridges": 45, "oxygens_on_one_Si": 6, "O_O_bonds": 0}, "structure_from_the_learned_potentials": {"cell_angstrom": [10.5, 10.5, 30.0], "elements": "O O O O O O Si O O O O Si O Si O O O O O O Si Si O O O Si O O Si Si O O Si O O O Si Si O O O Si O Si O Si O O O O O Si Si Si O O Si Si O Si O Si O Si O O O Si O O O Si O Hf Hf O O Hf O Hf Hf O O Hf O O Hf O O O O O Hf Hf Hf O O O O O O Hf O Hf O O O Hf O Hf O Hf Hf Hf O O Hf O O O O O O Hf O O O O O O O O Hf O O O Hf Hf O O Hf Hf O O O O O O O O O Te Ce O O O O O Ce O O O Te O Te Ce Ce Te", "tags": "011100101001001010101011100101000010110010110100011001110010010011011101122211221122222221111111222122221222111221111121211112221121122121222111111111111111111111111111", "positions_angstrom": [[5.513, 0.102, 5.683], [9.616, 0.702, 9.992], [0.004, 6.268, 12.31], [6.231, 7.061, 10.452], [1.048, 9.253, 6.447], [4.401, 6.578, 8.571], [4.297, 3.405, 9.839], [0.268, 1.223, 5.642], [5.874, 0.743, 12.678], [9.171, 1.807, 7.628], [7.974, 6.078, 5.514], [5.689, 1.438, 11.235], [6.774, 4.021, 6.492], [9.333, 6.546, 8.256], [8.341, 10.231, 12.242], [2.059, 8.61, 8.76], [8.045, 7.01, 12.281], [5.366, 3.629, 8.574], [9.428, 6.817, 9.851], [2.837, 3.448, 9.134], [5.104, 7.688, 9.5], [8.251, 4.642, 6.292], [4.355, 4.587, 10.941], [8.573, 4.825, 11.079], [4.305, 3.878, 13.578], [6.03, 10.327, 8.697], [4.247, 4.987, 6.529], [6.407, 0.402, 10.152], [10.263, 1.562, 8.781], [2.482, 8.818, 10.302], [8.074, 7.434, 7.701], [4.642, 2.486, 6.275], [9.298, 1.867, 6.008], [9.106, 3.44, 5.57], [0.38, 0.471, 12.408], [2.879, 0.58, 6.182], [6.931, 10.038, 13.054], [1.515, 6.194, 11.697], [4.71, 0.629, 8.156], [7.489, 8.835, 5.587], [2.998, 1.066, 13.077], [4.408, 0.924, 6.566], [1.702, 7.695, 11.14], [1.897, 0.943, 11.952], [7.22, 0.104, 7.644], [4.236, 5.059, 12.516], [5.75, 8.758, 8.46], [9.016, 5.047, 7.682], [2.831, 7.26, 6.626], [1.656, 2.423, 11.272], [2.248, 10.316, 10.808], [1.318, 0.357, 6.562], [1.547, 7.996, 7.353], [1.533, 3.508, 10.104], [0.498, 3.821, 15.14], [1.358, 5.041, 10.547], [7.268, 7.373, 6.268], [4.265, 6.544, 6.949], [6.17, 8.684, 12.599], [5.257, 3.793, 6.961], [1.049, 0.831, 8.099], [6.445, 7.192, 12.064], [5.643, 7.14, 6.307], [7.098, 10.354, 6.032], [4.298, 1.921, 10.563], [4.069, 8.49, 10.434], [0.276, 7.023, 7.636], [9.468, 0.772, 11.695], [5.458, 6.134, 12.784], [0.162, 3.067, 9.284], [8.124, 0.929, 5.37], [9.173, 6.274, 11.385], [5.097, 0.711, 15.689], [0.395, 1.816, 24.199], [0.396, 7.071, 24.198], [5.648, 2.969, 24.621], [9.185, 7.211, 20.687], [5.546, 3.356, 19.168], [9.15, 8.22, 24.622], [9.147, 9.656, 23.094], [0.36, 0.811, 20.523], [9.13, 4.694, 20.927], [2.141, 8.218, 24.624], [7.395, 7.072, 24.202], [7.395, 0.567, 22.613], [3.895, 0.566, 22.611], [2.146, 4.405, 23.101], [5.646, 8.22, 24.63], [9.146, 5.778, 24.571], [5.674, 4.659, 20.919], [0.44, 4.793, 19.019], [7.435, 7.492, 18.949], [5.761, 8.704, 19.238], [1.996, 8.797, 19.116], [9.115, 3.391, 19.317], [2.266, 7.212, 20.397], [7.399, 3.293, 22.806], [3.896, 5.818, 22.616], [0.399, 5.809, 22.618], [0.507, 7.34, 15.551], [0.397, 3.284, 22.808], [3.895, 7.069, 24.202], [5.643, 0.529, 24.568], [2.145, 9.654, 23.092], [8.66, 6.208, 16.038], [0.396, 8.533, 22.799], [2.149, 5.776, 24.572], [5.647, 4.409, 23.096], [3.898, 9.735, 19.146], [3.882, 0.754, 20.492], [7.447, 2.839, 15.094], [5.645, 9.657, 23.098], [9.15, 4.407, 23.1], [7.398, 6.074, 20.445], [9.142, 9.891, 20.906], [5.603, 7.203, 20.674], [2.173, 3.336, 19.338], [5.715, 9.905, 20.959], [2.144, 2.966, 24.629], [9.109, 1.94, 20.811], [3.896, 3.292, 22.812], [1.8, 3.395, 17.261], [2.121, 4.698, 20.991], [3.944, 6.003, 20.484], [2.515, 8.655, 17.121], [9.145, 0.526, 24.566], [3.897, 8.54, 22.813], [0.395, 0.559, 22.614], [3.829, 2.105, 18.944], [0.371, 9.985, 18.958], [7.395, 5.819, 22.618], [2.136, 1.907, 20.801], [7.383, 0.857, 20.494], [9.146, 2.968, 24.626], [5.644, 5.778, 24.57], [2.606, 5.903, 16.704], [7.396, 1.823, 24.195], [0.429, 6.143, 20.48], [7.395, 8.54, 22.811], [2.144, 0.524, 24.564], [3.895, 1.819, 24.197], [9.125, 8.665, 19.17], [2.069, 9.903, 20.941], [0.323, 7.426, 18.746], [0.341, 2.225, 19.039], [7.415, 2.25, 18.902], [3.836, 4.611, 19.094], [7.401, 10.028, 18.968], [8.983, 2.284, 11.813], [7.247, 9.908, 14.632], [7.369, 4.744, 18.899], [6.708, 0.049, 16.42], [3.82, 2.149, 14.832], [5.486, 3.507, 17.108], [9.401, 3.711, 17.249], [6.436, 2.863, 11.203], [4.403, 7.177, 18.464], [8.956, 8.952, 16.95], [7.316, 4.189, 16.367], [5.838, 9.018, 17.044], [2.055, 1.412, 15.579], [2.778, 5.828, 12.628], [3.778, 7.367, 16.663], [5.622, 1.909, 20.683], [0.511, 2.325, 16.313], [8.129, 3.156, 10.09], [0.486, 5.443, 16.769], [9.23, 7.914, 15.405]]}, "structure_after_r2SCAN": {"cell_angstrom": [10.5, 10.5, 30.0], "elements": "O O O O O O Si O O O O Si O Si O O O O O O Si Si O O O Si O O Si Si O O Si O O O Si Si O O O Si O Si O Si O O O O O Si Si Si O O Si Si O Si O Si O Si O O O Si O O O Si O Hf Hf O O Hf O Hf Hf O O Hf O O Hf O O O O O Hf Hf Hf O O O O O O Hf O Hf O O O Hf O Hf O Hf Hf Hf O O Hf O O O O O O Hf O O O O O O O O Hf O O O Hf Hf O O Hf Hf O O O O O O O O O Te Ce O O O O O Ce O O O Te O Te Ce Ce Te", "tags": "011100101001001010101011100101000010110010110100011001110010010011011101122211221122222221111111222122221222111221111121211112221121122121222111111111111111111111111111", "positions_angstrom": [[5.513, 0.102, 5.683], [9.593, 0.738, 10.001], [0.012, 6.253, 12.278], [6.212, 6.929, 10.378], [1.048, 9.253, 6.447], [4.401, 6.578, 8.571], [4.288, 3.391, 9.843], [0.268, 1.223, 5.642], [5.857, 0.609, 12.604], [9.171, 1.807, 7.628], [7.974, 6.078, 5.514], [5.639, 1.414, 11.257], [6.774, 4.021, 6.492], [9.333, 6.546, 8.256], [8.358, 10.112, 12.187], [2.059, 8.61, 8.76], [7.996, 6.767, 12.215], [5.366, 3.629, 8.574], [9.411, 6.831, 9.842], [2.837, 3.448, 9.134], [5.108, 7.679, 9.496], [8.251, 4.642, 6.292], [4.326, 4.52, 10.987], [8.789, 4.692, 10.932], [4.316, 3.837, 13.691], [6.03, 10.327, 8.697], [4.247, 4.987, 6.529], [6.443, 0.484, 10.109], [10.263, 1.562, 8.781], [2.494, 8.812, 10.311], [8.074, 7.434, 7.701], [4.642, 2.486, 6.275], [9.298, 1.867, 6.008], [9.106, 3.44, 5.57], [0.393, 0.442, 12.407], [2.879, 0.58, 6.182], [6.912, 9.92, 12.958], [1.532, 6.165, 11.697], [4.71, 0.629, 8.156], [7.489, 8.835, 5.587], [3.045, 1.209, 13.024], [4.408, 0.924, 6.566], [1.751, 7.657, 11.136], [1.918, 0.954, 11.972], [7.22, 0.104, 7.644], [4.208, 4.956, 12.586], [5.75, 8.758, 8.46], [9.016, 5.047, 7.682], [2.831, 7.26, 6.626], [1.585, 2.389, 11.214], [2.248, 10.3, 10.826], [1.318, 0.357, 6.562], [1.547, 7.996, 7.353], [1.514, 3.502, 10.082], [0.208, 3.371, 14.746], [1.361, 5.038, 10.519], [7.268, 7.373, 6.268], [4.265, 6.544, 6.949], [6.192, 8.585, 12.405], [5.257, 3.793, 6.961], [1.049, 0.831, 8.099], [6.419, 7.061, 11.991], [5.643, 7.14, 6.307], [7.098, 10.354, 6.032], [4.291, 1.89, 10.513], [4.088, 8.5, 10.422], [0.276, 7.023, 7.636], [9.472, 0.696, 11.726], [5.42, 6.07, 12.763], [0.153, 3.078, 9.235], [8.124, 0.929, 5.37], [9.208, 6.181, 11.336], [4.748, 0.39, 15.341], [0.063, 1.34, 23.783], [0.064, 6.595, 23.781], [5.316, 2.493, 24.205], [8.857, 6.721, 20.289], [5.216, 2.872, 18.791], [8.817, 7.744, 24.206], [8.814, 9.18, 22.677], [0.03, 0.326, 20.112], [8.798, 4.216, 20.484], [1.808, 7.742, 24.207], [7.063, 6.596, 23.786], [7.063, 0.091, 22.197], [3.562, 0.09, 22.195], [1.813, 3.929, 22.684], [5.314, 7.744, 24.214], [8.814, 5.302, 24.155], [5.353, 4.176, 20.494], [0.161, 4.308, 18.601], [7.105, 7.0, 18.542], [5.433, 8.222, 18.811], [1.662, 8.314, 18.707], [8.789, 2.904, 18.912], [1.955, 6.725, 19.966], [7.067, 2.817, 22.39], [3.563, 5.342, 22.199], [0.066, 5.333, 22.202], [0.158, 6.893, 15.207], [0.065, 2.808, 22.392], [3.563, 6.593, 23.786], [5.31, 0.053, 24.151], [1.812, 9.178, 22.676], [8.326, 5.73, 15.674], [0.063, 8.057, 22.383], [1.816, 5.3, 24.156], [5.315, 3.933, 22.68], [3.557, 9.24, 18.724], [3.549, 0.254, 20.073], [7.252, 2.143, 14.942], [5.313, 9.181, 22.682], [8.817, 3.931, 22.684], [7.06, 5.592, 20.023], [8.825, 9.428, 20.513], [5.259, 6.721, 20.245], [1.847, 2.853, 18.947], [5.364, 9.437, 20.534], [1.811, 2.49, 24.213], [8.784, 1.471, 20.389], [3.564, 2.816, 22.395], [1.542, 2.899, 16.829], [1.794, 4.219, 20.575], [3.619, 5.52, 20.079], [2.152, 8.114, 16.712], [8.812, 0.05, 24.15], [3.564, 8.064, 22.397], [0.063, 0.084, 22.198], [3.504, 1.606, 18.499], [0.043, 9.499, 18.559], [7.062, 5.343, 22.202], [1.811, 1.429, 20.383], [7.051, 0.38, 20.104], [8.814, 2.492, 24.21], [5.312, 5.302, 24.154], [2.382, 5.393, 16.173], [7.064, 1.347, 23.779], [0.108, 5.657, 20.074], [7.062, 8.064, 22.395], [1.812, 0.048, 24.148], [3.562, 1.343, 23.78], [8.798, 8.178, 18.798], [1.742, 9.425, 20.521], [0.002, 6.921, 18.351], [0.02, 1.746, 18.605], [7.074, 1.774, 18.495], [3.512, 4.126, 18.676], [7.085, 9.536, 18.609], [8.896, 2.178, 11.894], [7.153, 9.708, 14.523], [7.004, 4.254, 18.442], [6.308, -0.194, 16.19], [3.527, 2.15, 15.131], [5.06, 2.967, 16.634], [9.099, 3.281, 16.856], [6.39, 2.849, 11.281], [4.106, 6.687, 17.979], [8.694, 8.437, 16.665], [7.074, 3.705, 15.97], [5.518, 8.672, 16.654], [1.711, 0.942, 15.222], [2.751, 5.746, 12.655], [3.465, 6.921, 16.206], [5.276, 1.446, 20.272], [0.187, 1.852, 15.893], [8.086, 3.005, 10.169], [0.218, 5.002, 16.391], [8.884, 7.458, 15.112]]}, "run_times": ["melt and quench of 2 cells with the learned potential PET-MAD, 64 runs (168 atoms): 3,313 to 7,117 s each on 4 vCPUs (AMD EPYC).", "r²SCAN relaxation, 127 runs (168 atoms): 425 to 18,325 s each on 16 vCPUs (AMD EPYC, Intel Xeon).", "HSE06 single point, 4 runs (168 atoms): 764 to 3,109 s each on 16 vCPUs (AMD EPYC, Intel Xeon)."]}